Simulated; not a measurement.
{"formula": "Cu6TaVS8", "space_group": "P-4m2", "property": "band gap", "method": {"name": "HSE06, without phonons or spin–orbit coupling, but for the values that name the coupling", "program": "dft", "known_error": "In our tests on nine compounds of Cu with an early transition metal, HSE06 was usually too wide, by 0.3 eV on average, and in two such oxides of Ag it was within 0.25."}, "notes": ["Whether the gap is direct is left open, since the calculated cell is nearly 8 copies of a smaller one, whose bands it folds together.", "The change that spin–orbit coupling makes to the gap is from HSE06 made self-consistent with it."], "values": {"band_gap_eV": 2.16, "gap_type": null, "least_direct_gap_eV": null, "band_gap_with_spin_orbit_eV": 2.14}, "structure": {"cell": {"a": 7.685, "c": 5.438}, "sites": [["Cu", "1a", 0, 0, 0], ["Cu", "1b", 0.5, 0.5, 0], ["Cu", "4i", 0.2461, 0.2461, 0.5], ["Ta", "1c", 0.5, 0.5, 0.5], ["V", "1d", 0, 0, 0.5], ["S", "4j", 0.2336, 0, 0.2647], ["S", "4k", 0.2546, 0.5, 0.2562]], "relaxed_in": "r²SCAN", "starting_structure": "a calculated one from the Materials Project"}, "ground_state": {"method": "r²SCAN", "program": "dft", "energy_above_hull_meV_per_atom": 0, "band_gap_eV": 1.3, "band_gap_with_spin_orbit_eV": 1.27, "magnetic_order": "none"}, "run_times": {"this_property": ["HSE06 single point with band energies, 2 runs (16 atoms): 29 s (3×3×3 k-mesh, bands at 2 k-points) and 65 s (54 k-points, bands at 5 k-points) on 16 vCPUs (AMD EPYC).", "HSE06+SOC single point with band energies (16 atoms, 3×3×3 k-mesh, bands at 2 k-points): 4.6 min on 16 vCPUs (AMD EPYC).", "Together these used 99 vCPU-minutes."]}}